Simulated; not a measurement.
{"formula": "Bi3NF6", "space_group": "Pbcm", "property": "spin–orbit splittings at the band edges", "method": {"name": "r²SCAN with spin–orbit coupling", "program": "dft", "known_error": "In our tests on 11 semiconductors with no atom heavier than tellurium, r²SCAN's split-off energies were typically 5% under the measured ones (in Carrier and Wei, arXiv:cond-mat/0403409), while its gaps are usually too narrow, and its spin splittings have had only one test against measurement (Sakano et al., arXiv:1205.3005)."}, "notes": ["The bands, and so the gap, were made self-consistent with spin–orbit coupling, with no atom moved.", "The crystal has an inversion, which with time reversal keeps every level twofold, so no band's spins are split.", "Coordinates of k are in the reciprocal axes of the conventional cell.", "The remaining notes are on the crystal's structure and ground state.", "Without spin–orbit coupling, the gap in r²SCAN of a compound of Pb, Bi or Po can be far wider than the real one, as it is in PbTe and Bi₂Te₃.", "With spin–orbit coupling a gap in r²SCAN is usually too narrow, so it needn't be nearer the real one than the gap without."], "caution": "The crystal's structure or ground state is in some doubt; see the notes after the results.", "structure": {"cell": {"a": 5.791, "b": 5.712, "c": 18.61}, "sites": [["Bi", "4d", 0.2187, 0.0293, 0.25], ["Bi", "8e", 0.2968, 0.0098, 0.5685], ["N", "4c", 0.5133, 0.25, 0], ["F", "4c", 0.0087, 0.25, 0], ["F", "4d", 0.3908, 0.3795, 0.25], ["F", "8e", 0.028, 0.736, 0.1784], ["F", "8e", 0.3742, 0.047, 0.1281]], "relaxed_in": "r²SCAN", "starting_structure": "a calculated one from the Materials Project"}, "values": {"r²SCAN_gap_without_the_coupling_eV": 3.26, "r²SCAN_gap_with_the_coupling_eV": 2.94, "valence_top_at": "zone-boundary point k = (0.5, 0, 0)", "conduction_bottom_at": "Γ", "valence_spin_splitting_meV": 0, "valence_spin_splitting_coefficient_α_eV_Å": 0, "conduction_spin_splitting_meV": 0, "conduction_spin_splitting_coefficient_α_eV_Å": 0}, "ground_state": {"method": "r²SCAN", "program": "dft", "energy_above_hull_meV_per_atom": 66, "magnetic_order": "none"}, "notes_on_the_results": {"notes": ["Without the coupling, neither edge is a threefold level that lies clear of the other bands, so no split-off energy is given.", "The remaining notes are on the crystal's structure and ground state.", "The ground state's band edges weren't searched for again with spin–orbit coupling, so its gap with that may be too wide."]}, "run_times": {"this_property": ["r²SCAN+SOC single point with band energies (40 atoms, 18 k-points, with a search for the band edges over many further k-points): 51 s on 16 vCPUs (AMD EPYC)."]}}